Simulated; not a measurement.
{"formula": "PdCu2Ag", "space_group": "Cmmm", "property": "optical response and colour of a metal", "method": {"name": "r²SCAN", "program": "dft", "known_error": "In our tests on 21 metals, its reflectance near 633 nm missed the measured one by 4 percentage points in the median, but by 19 to 28 in copper, TiN and AuAl₂, and in an earlier test by 38 in VN."}, "notes": ["The spectrum is that of independent particles, without local fields or spin–orbit coupling. The free electrons' damping isn't calculated, but taken as 0.1 eV. The transitions between bands are smeared by 0.1 eV, and their lifetimes, which would smooth peaks and dips, are left out.", "A reflectance is a flat surface's at normal incidence, and the colour is that of its mirror reflection in daylight. They and ε are means over polarisations. The film is free-standing and has that mean ε, and the sunlight is AM1.5G. The sphere is far smaller than the wavelength, and a value for a range is a mean over photon energy.", "r²SCAN puts the filled d bands of Cu and Ag too high, so any transitions from them begin too low, in a true metal by some tenths of an eV.", "The lowest plasmon is taken as the first energy at which ε₁ rises through zero with an ε₂ under 2, or under 5 if that zero is sharp."], "structure": {"cell": {"a": 5.62, "b": 6.903, "c": 2.836}, "sites": [["Pd", "2a", 0, 0, 0], ["Cu", "4f", 0.25, 0.25, 0.5], ["Ag", "2b", 0.5, 0, 0]], "relaxed_in": "r²SCAN", "starting_structure": "a calculated one from the Alexandria database"}, "values": {"unscreened_plasma_energy_of_free_electrons_eV": 6.91, "least_unscreened_plasma_energy_over_polarisations_eV": 6.5, "polarisation_of_plasmon_and_onset": "along b", "lowest_plasmon_eV": null, "interband_onset_eV": null, "reflectance_percent": {"450 nm": 57, "550 nm": 64, "633 nm": 68, "650 nm": 68}, "permittivity_at_633_nm": {"ε1": -12, "ε2": 15}, "interband_ε2": {"0.5 eV": 8.1, "0.75 eV": 13, "1 eV": 24, "1.25 eV": 28, "1.5 eV": 23, "2 eV": 14, "3 eV": 8.4, "5 eV": 4.6}, "plasmonic_quality_−ε1/ε2_at_633_nm": 0.76, "colour_CIELAB": {"L*": 84, "a*": 1, "b*": 6, "C*": 6}, "sunlight_absorbed_by_an_opaque_piece_percent": 31, "daylight_through_a_10_nm_film_percent": 30, "width_of_hyperbolic_range_eV": 0.0, "absorption_of_a_small_sphere_in_water_um2_per_um3": {"400 to 700 nm": 22, "700 to 1350 nm": 4.4}, "mean_interband_ε2_from_800_to_2500_nm": 20}, "ground_state": {"method": "r²SCAN", "program": "dft", "energy_above_hull_meV_per_atom": 61, "magnetic_order": "none"}, "notes_on_the_results": {"notes": ["The free electrons' plasma energy is 6.91 eV (6.6 along a, 7.6 along b and 6.5 along c). The plasmon is given for light polarised along b, where the crystal conducts best. That polarisation's ε₁ first rises through zero at 6.95 eV, but with an ε₂ of 2.7 that is too damped to count as a plasmon. With such a loss a zero counts only if its width is under a fifth of its energy, and this one's width is 4.17 eV. That polarisation has no plasmon up to 24 eV.", "Up to 8 eV, the mean ε₂ of the transitions between bands has a local peak of 28 at 1.2 eV. For light polarised along b, the ε₂ of the transitions between bands is already over 1 at 0.3 eV, the lowest energy that is looked at, so no onset is given.", "The absorption of a small sphere of it in water has no strong, clear peak between 0.5 and 5 eV, but rises to 98 μm² per μm³ by 5 eV. The sphere's plasmon needs ε₁ near −3.5 and a small ε₂.", "From 6.96 eV to 7.37 eV, ε₁ is negative for one polarisation and positive for another. But to count as hyperbolic it has to be larger in size than ε₂ in both, and no such range is 0.05 eV wide. Within that stretch it comes nearest at 7.07 eV, where ε is −0.03 + 2.7i along a, 0.15 + 2.7i along b and −0.15 + 2.8i along c."]}, "run_times": {"this_property": ["r²SCAN single point with independent-particle optics (4 atoms, 1,024 k-points, 62 bands, k·p interpolation between the k-points): 57 s on 4 vCPUs (AMD EPYC)."]}}